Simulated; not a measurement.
{"formula": "Ca3GeO", "space_group": "Pnma", "property": "orbital make-up of the electronic states", "method": {"name": "r²SCAN, with Löwdin's projections of the states", "program": "our DFT code", "known_error": "In our tests on 61 crystals, our DFT code and VASP agreed within 0.05 eV on a centre and 1 point on a share nine times in ten, but another choice of orbitals often changes a share by 10 to 60% of itself, and typically moves a centre by 0.1 eV, or by 0.3 for an early metal's d and 0.7 for a metal's p."}, "notes": ["Our DFT code projects the states on free atoms' orbitals, made orthogonal by Löwdin's method, and our own script averages over energy, so counts and shares are approximate.", "A shell's centre is the mean energy of the middle 80% of its filled states, over all its element's atoms, and its marks are the means around their 10% and 90% points. Its count includes its share of the bonds, so a formally empty shell has one too.", "What a shell has below the lowest energy that is counted, as in the 2s bands of N, O and F, is left out, so its count can be short.", "Energies are from the valence-band top, and states are counted down to −12 eV, or −17 for Ge 4s. A shell may have gaps between its marks, so its centre is a mean and needn't be a level. Weight in a distant band can pull a mark far out, and the centre too.", "The shares of the highest filled and the lowest empty state are means over any states that are degenerate with them. Those within 0.3 eV can differ, since a flatter band nearby can outweigh that state.", "The rest of the states lies in shells that aren't named, such as most elements' outer s, or in no orbital, as between the atoms. Most metals' empty p shells aren't projected on, so their neighbours' counts and shares take in part of that weight.", "The empty d shell of Ca is projected on for the shares, and not for the counts.", "The d shell of Ca is wide enough to take in part of the neighbours' states, so its weight in the filled states can be too high."], "caution": "The crystal's structure or ground state is in some doubt; see the notes after the results.", "structure": {"cell": {"a": 6.649, "b": 9.413, "c": 6.669}, "sites": [["Ca", "4c", 0.002, 0.25, 0.0384], ["Ca", "8d", 0.2353, 0.0195, 0.7352], ["Ge", "4c", 0.4934, 0.25, -0.0011], ["O", "4a", 0, 0, 0]], "relaxed_in": "r²SCAN", "starting_structure": "a measured one from the Crystallography Open Database"}, "values": {"filled_shells": {"Ge 4s": {"electrons_per_atom": 1.7, "centre_eV": -7.74, "lower_mark_eV": -8.0, "upper_mark_eV": -6.8}, "Ge 4p": {"electrons_per_atom": 4.5, "centre_eV": -1.48, "lower_mark_eV": -2.4, "upper_mark_eV": -0.8}, "O 2p": {"electrons_per_atom": 5.4, "centre_eV": -4.97, "lower_mark_eV": -5.5, "upper_mark_eV": -4.5}}, "shares_within_0.3_eV_of_the_valence_band_top_percent": {"Ge 4p": 75, "Ca 3d": 19, "O 2p": 2, "the rest": 4}, "shares_within_0.3_eV_of_the_conduction_band_bottom_percent": {"Ca 3d": 84, "Ge 4p": 5, "the rest": 11}, "shares_of_the_highest_filled_state_percent": {"Ge 4p": 88, "Ca 3d": 6, "O 2p": 2, "the rest": 4}, "shares_of_the_lowest_empty_state_percent": {"Ca 3d": 88, "the rest": 12}}, "ground_state": {"method": "r²SCAN", "program": "our DFT code", "energy_above_hull_meV_per_atom": 0, "magnetic_order": "none"}, "notes_on_the_results": {"notes": ["The remaining notes are on the crystal's structure and ground state.", "In r²SCAN, a gap as narrow as this crystal's is often half the real one, or less."]}, "run_times": {"this_property": ["Our DFT code, r²SCAN single point with density of states, 2 runs (20 atoms, 75 k-points, 486-point k-mesh for the density of states): 36 to 37 s each on 16 vCPUs (AMD EPYC).", "Of these, the runs added for the analysis of the shells used 9.6 vCPU-minutes.", "Of these, the runs added for the analysis of the band edges used 9.9 vCPU-minutes."]}}